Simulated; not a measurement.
{"formula": "RbNaLi6Si2O8", "space_group": "C2/m", "property": "phonon spectrum", "method": {"name": "harmonic phonons by finite displacements in r²SCAN", "program": "Our DFT code for the forces and phonopy 4.13 for the interpolation, with our own scripts for the force constants and sums", "known_error": "In our tests of r²SCAN, 11 of 136 crystals with a measured structure had an imaginary mode, and in 7 crystals whose lowest mode was at 20i to 73i cm⁻¹, VASP's lay within 9 cm⁻¹ of it."}, "notes": ["The force constants are from frozen waves at 6 distinct wavevectors, on a superlattice that is at least 12 Å across.", "The LO–TO splitting is from Born charges and ε∞ found by perturbation theory in our DFT code with r²SCAN.", "The optical frequencies at Γ are without the shift of the longitudinal modes.", "The zone's boundary is listed only where a wave doubles the cell.", "The dispersion's lines are in the reciprocal axes of the conventional cell, and run from Γ up to the wave that doubles the primitive cell. A point with * is interpolated, which is least sure for the lowest branches, and can make a real mode imaginary. At ζ = 0 the longitudinal modes have their shift for that direction. Only the lowest and the highest modes are listed, and … stands for the rest.", "A negative frequency is an imaginary one.", "Wavevectors q are in the reciprocal axes of the conventional cell.", "The remaining notes are on the crystal's structure and ground state.", "The gap in r²SCAN is typically 20 to 30% too narrow, by our tests."], "caution": "Some of these results are doubtful; see the notes after them.", "structure": {"cell": {"a": 15.65, "b": 6.291, "c": 7.775, "beta": 90.53}, "sites": [["Rb", "4i", 0.2447, 0, 0.4693], ["Na", "4g", 0, 0.252, 0], ["Li", "4i", 0.0671, 0, 0.2839], ["Li", "4i", 0.3587, 0, 0.1345], ["Li", "8j", 0.0715, 0.2534, 0.6276], ["Li", "8j", 0.1866, 0.2574, 0.1385], ["Si", "4i", 0.1461, 0, 0.8599], ["Si", "4i", 0.4293, 0, 0.7081], ["O", "4i", 0.0522, 0, 0.7633], ["O", "4i", 0.1313, 0, 0.0683], ["O", "4i", 0.3839, 0, 0.8979], ["O", "4i", 0.4674, 0, 0.2576], ["O", "8j", 0.1004, 0.281, 0.3902], ["O", "8j", 0.1948, 0.219, 0.8018]], "relaxed_in": "r²SCAN", "starting_structure": "a calculated one from the Materials Project"}, "values": {"has_imaginary_modes": true, "most_imaginary_frequency_cm-1": -32, "most_imaginary_at": "q = (1, 0, 0)", "highest_frequency_cm-1": 1005, "optical_frequencies_at_gamma_cm-1": [47, 82, 82, 83, 86, 92, 97, 100, 112, 119, 144, 151, 154, 158, 161, 163, 166, 170, 174, 175, 182, 186, 187, 200, 205, 205, 215, 216, 218, 221, 232, 243, 250, 253, 256, 256, 263, 270, 281, 289, 293, 363, 366, 374, 375, 389, 391, 393, 399, 400, 402, 403, 407, 418, 421, 424, 447, 448, 452, 465, 466, 469, 475, 486, 488, 489, 489, 498, 514, 525, 529, 534, 536, 536, 539, 540, 541, 564, 571, 575, 576, 583, 586, 596, 596, 599, 608, 612, 619, 831, 836, 839, 844, 889, 893, 896, 897, 905, 909, 910, 915, 916, 937, 938, 940], "highest_longitudinal_frequency_at_gamma_cm-1": 1005, "frequencies_at_zone_boundary_cm-1": {"q = (1, 0, 0)": [-32, 58, 64, 65, 68, 74, 78, 84, 89, 101, 115, 126, 126, 142, 146, 147, 163, 164, 165, 169, 170, 173, 179, 187, 189, 191, 203, 204, 209, 218, 219, 222, 228, 230, 243, 251, 253, 261, 272, 274, 279, 284, 290, 292, 354, 368, 373, 378, 383, 385, 391, 393, 400, 403, 407, 410, 410, 411, 412, 451, 453, 454, 457, 470, 473, 483, 484, 490, 493, 503, 509, 514, 519, 526, 533, 536, 540, 540, 551, 561, 569, 573, 580, 582, 585, 590, 591, 597, 599, 603, 618, 638, 831, 837, 839, 842, 893, 894, 902, 903, 904, 905, 911, 918, 919, 928, 949, 1002], "q = (0, 0, 1/2)": [-20, -4, 64, 72, 75, 82, 83, 88, 98, 111, 123, 130, 135, 136, 145, 147, 156, 159, 166, 171, 177, 181, 182, 182, 189, 190, 193, 199, 201, 210, 210, 221, 232, 232, 244, 246, 250, 252, 262, 271, 272, 286, 290, 293, 347, 355, 378, 383, 387, 394, 399, 400, 402, 413, 414, 415, 420, 420, 435, 440, 448, 458, 460, 469, 471, 480, 485, 486, 491, 492, 496, 506, 516, 526, 532, 537, 541, 541, 550, 563, 575, 579, 584, 584, 591, 591, 592, 593, 594, 604, 609, 633, 831, 836, 841, 844, 886, 894, 898, 903, 910, 910, 911, 912, 914, 934, 953, 1001], "q = (1/2, 1/2, 1/2)": [38, 52, 76, 81, 86, 94, 100, 105, 128, 135, 136, 138, 144, 148, 149, 157, 160, 162, 165, 170, 179, 179, 181, 185, 189, 190, 202, 204, 209, 211, 216, 218, 223, 230, 236, 239, 244, 250, 259, 261, 264, 272, 291, 301, 361, 366, 367, 385, 385, 391, 397, 406, 409, 409, 414, 415, 421, 424, 428, 442, 458, 461, 467, 469, 470, 476, 480, 489, 496, 496, 500, 501, 502, 513, 516, 525, 544, 552, 554, 556, 570, 576, 577, 582, 587, 590, 596, 599, 600, 604, 625, 630, 837, 839, 839, 842, 882, 891, 891, 892, 893, 897, 905, 908, 943, 954, 972, 991], "q = (1/2, 1/2, 0)": [46, 58, 76, 79, 86, 87, 107, 114, 116, 126, 127, 134, 139, 142, 149, 151, 160, 162, 165, 166, 174, 174, 175, 181, 190, 192, 195, 198, 200, 214, 215, 217, 223, 232, 244, 247, 257, 257, 266, 269, 270, 276, 282, 289, 364, 367, 369, 384, 387, 394, 394, 395, 407, 409, 418, 420, 422, 427, 430, 434, 458, 458, 469, 471, 472, 477, 480, 484, 488, 488, 503, 504, 506, 510, 518, 529, 547, 552, 557, 561, 566, 570, 574, 575, 590, 591, 596, 599, 606, 614, 616, 628, 838, 838, 840, 841, 886, 886, 889, 897, 901, 904, 908, 912, 932, 957, 969, 986], "q = (1, 0, 1/2)": [56, 70, 74, 77, 78, 82, 84, 94, 98, 104, 127, 135, 139, 140, 144, 154, 160, 164, 164, 165, 172, 178, 181, 181, 192, 194, 202, 202, 207, 214, 216, 217, 217, 224, 233, 235, 243, 252, 270, 271, 276, 281, 284, 287, 362, 365, 370, 372, 380, 394, 396, 399, 400, 402, 405, 413, 418, 423, 425, 447, 451, 458, 461, 468, 470, 483, 489, 490, 494, 494, 502, 516, 517, 526, 534, 535, 541, 548, 554, 564, 566, 570, 578, 584, 586, 588, 598, 599, 600, 603, 604, 639, 831, 834, 841, 843, 889, 892, 894, 897, 898, 902, 914, 914, 932, 952, 956, 986]}, "dispersion_cm-1": {"(ζ, 0, 0)": {"ζ = 0": [0, 0, 0, 47, 82, 83, 83, 86, 92, 100, 112, 113, 119, 144, 151, 154, 158, "…", 915, 916, 937, 938, 1004], "ζ = 1/2*": [35, 40, 49, 51, 68, 76, 82, 84, 87, 96, 111, 113, 141, 143, 144, "…", 917, 920, 928, 945, 1003], "ζ = 1": [-32, 58, 64, 65, 68, 74, 78, 84, 89, 101, 115, 126, 126, 142, 146, "…", 918, 919, 928, 949, 1002]}, "(0, ζ, 0)": {"ζ = 0": [0, 0, 0, 48, 82, 83, 86, 86, 92, 97, 100, 112, 119, 151, 154, 158, 159, "…", 916, 937, 938, 940, 996], "ζ = 1/2*": [33, 72, 77, 79, 87, 92, 106, 107, 116, 122, 127, 134, 135, 147, 150, "…", 907, 907, 938, 947, 978, 980], "ζ = 1": [-32, 58, 64, 65, 68, 74, 78, 84, 89, 101, 115, 126, 126, 142, 146, "…", 918, 919, 928, 949, 1002]}, "(0, 0, ζ)": {"ζ = 0": [0, 0, 0, 47, 82, 83, 83, 86, 97, 100, 112, 113, 119, 144, 151, 154, 160, "…", 915, 916, 937, 940, 1004], "ζ = 1/4*": [31, 37, 43, 52, 68, 79, 83, 88, 94, 98, 122, 123, 137, 140, 145, "…", 915, 918, 932, 948, 1003], "ζ = 1/2": [-20, -4, 64, 72, 75, 82, 83, 88, 98, 111, 123, 130, 135, 136, 145, "…", 912, 914, 934, 953, 1001]}}, "density_of_states": {"bin_width_cm-1": 100, "percent_of_modes": [7, 18, 16, 7, 17, 16, 4, 0, 8, 7, 0], "percent_imaginary": "<0.1"}, "mean_frequency_cm-1": null, "zero_point_energy_meV_per_atom": null, "vibrational_entropy_J_per_K_mol_atoms": null, "isochoric_heat_capacity_J_per_K_mol_atoms": null}, "ground_state": {"method": "r²SCAN", "program": "our DFT code", "energy_above_hull_meV_per_atom": 0, "magnetic_order": "none"}, "notes_on_the_results": {"notes": ["There are imaginary modes at 2 of the 6 wavevectors that were calculated. The lowest calculated mode is 32i cm⁻¹ at the zone-boundary point q = (1, 0, 0). It has 46% of its kinetic energy on O, 27% on Rb and 26% on Li. Li moves furthest. So the crystal would distort at 0 K, unless zero-point motion prevents it. Heat can make such a structure stable, which harmonic phonons can't show.", "The sums over the modes don't count as values, since they need every mode to be real. With every imaginary mode taken as a real one of the same size, the sums over the zone give a mean frequency of 423 cm⁻¹, a zero-point energy of 78.7 meV per atom, and at 298 K an entropy of 17.4 and a heat capacity of 17.5 J/(K·mol of atoms). The lowest gap in the spectrum runs from 301 to 347 cm⁻¹."]}, "run_times": {"this_property": ["Our DFT code, r²SCAN single point, 269 runs: from 9 s (36 atoms, 48 k-points) to 43 s (72 atoms, 24 k-points) on 16 vCPUs, summing to 88 min.", "Our DFT code, r²SCAN DFPT permittivity and Born charges with their ground state (36 atoms, 30 k-points, further k-points of its own for the field's response): 20 s on 16 vCPUs (AMD EPYC).", "phonopy, phonon spectrum and thermal properties from given force constants (36 atoms): 29 s on 4 vCPUs (AMD EPYC).", "phonopy, phonon density of states from given force constants (36 atoms): 13 s on 4 vCPUs (AMD EPYC).", "phonopy, phonon dispersion from given force constants (36 atoms): 4 s on 4 vCPUs (AMD EPYC).", "Together these used 24 vCPU-hours."]}}